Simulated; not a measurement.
{"material": "amorphous Al₀.₉Be₀.₁O₀.₈₈N₀.₃₈ on GaN", "family": "amorphous insulators on GaN and silicon carbide", "design": {"channel": "GaN", "host": "Al", "guest": "Be", "share": 0.1, "nitrogen": 0.3}, "what": "one cell of amorphous Al₀.₉Be₀.₁O₀.₈₈N₀.₃₈", "formula": "Al52Be6N22O51", "method": "Quenched from the melt with the learned potential PET-MAD, which also gave the vibrations, and relaxed with its cell in r²SCAN (our DFT code). The gap with vibrations is from one snapshot, so its difference from the gap at rest is noisy. A gap is at Γ. It passes over one filled level for every 20 anions, and up to as many empty ones that are spread over fewer than ten atoms. The optical permittivity is from r²SCAN in VASP.", "check_against_measurements": {"summary": "Barriers for holes were compared with 18 photoemission values from three groups, mostly of simple oxides on GaN. A change of insulator within one group's values was 0.63 eV off, against 1.03 eV for predicting no change, but among the metal oxides alone it was hardly better than predicting no change. Barriers for electrons failed the same check (1.6 eV off, no better than no change), and oxynitrides, the interface's own dipole and the other properties are unchecked.", "properties": {"barrier for holes": {"bar": "missed, with an error in a change of 0.63 eV, where 0.5 was allowed and predicting no change gives 1.03", "least_change_taken_as_resolved": "0.65 eV"}}, "failed": {"barrier for electrons": "an error in a change of 1.63 eV, against a bar of 0.50 and 1.60 for predicting no change"}}, "known_limit": "Against 12 measured cases on GaN and SiC, ten of this method's conduction edges were within about 0.8 eV, as often high as low. MgO's was about 3 eV too low, and that of an oxide of Al and Ti 1.5 eV too high. So a change in the barrier for electrons between insulators was no better than predicting none.", "caveats": ["By our own rule, a cell is partly crystallised if its cations' strongest Bragg peak is over half a perfect crystal's. Glassy ones have 0.15 to 0.4 of it, and some lie between.", "The hybrid's gaps of these glasses can miss those of real films by about 2 eV either way. Silica's is 9.9 eV against a measured 8.9 (Afanas'ev and Stesmans, 2000), and MgO's barriers on GaN are 2.3 eV for holes and 0.1 for electrons, against a measured 1.2 and 2.8 (Supardan and colleagues, 2019)."], "quench_ps": 14.4, "partly_crystallised": false, "gap_ev": {"r2scan": 3.644, "hse06": 4.534, "dielectric_dependent_pbe0": 5.896, "dielectric_dependent_pbe0_with_vibrations": 5.694}, "cations": {"Al": {"anions_around": 4.115, "median_bond_angstrom": 1.821}, "Be": {"anions_around": 3.5, "median_bond_angstrom": 1.635}}, "largest_force_left_ev_angstrom": 0.047, "structure_from_learned_potential": {"lattice_angstrom": [[11.495, 0.0, 0.0], [0.0, 11.495, 0.0], [0.0, 0.0, 11.495]], "sites_fractional": [["O", 0.5271, 0.4849, 0.0052], ["Be", 0.7657, 0.2789, 0.9251], ["O", 0.0363, 0.1775, 0.7013], ["O", 0.4876, 0.6309, 0.6307], ["Al", 0.6229, 0.1208, 0.3365], ["N", 0.6176, 0.0777, 0.7519], ["Al", 0.7352, 0.8791, 0.3114], ["N", 0.4213, 0.5213, 0.2582], ["Al", 0.1521, 0.6975, 0.398], ["O", 0.2648, 0.9098, 0.8937], ["N", 0.9199, 0.7275, 0.6679], ["Al", 0.5799, 0.7679, 0.1325], ["O", 0.7024, 0.9309, 0.9087], ["N", 0.5041, 0.1637, 0.2351], ["Al", 0.5289, 0.6198, 0.3155], ["Al", 0.6229, 0.2339, 0.1449], ["N", 0.9989, 0.1462, 0.1661], ["O", 0.7908, 0.4228, 0.0788], ["O", 0.3914, 0.3386, 0.1354], ["Al", 0.5277, 0.6177, 0.9251], ["O", 0.5396, 0.8328, 0.7807], ["Al", 0.2731, 0.5826, 0.2492], ["N", 0.2565, 0.5505, 0.0805], ["Al", 0.5824, 0.365, 0.9086], ["O", 0.9332, 0.5491, 0.4621], ["O", 0.2761, 0.9653, 0.1293], ["Al", 0.8861, 0.4398, 0.9608], ["Al", 0.5725, 0.6929, 0.5185], ["Al", 0.2548, 0.9309, 0.7411], ["O", 0.8752, 0.5832, 0.8735], ["O", 0.1263, 0.6857, 0.8157], ["Al", 0.3036, 0.2371, 0.5217], ["O", 0.9568, 0.8298, 0.9144], ["Al", 0.4351, 0.7309, 0.7428], ["Al", 0.4786, 0.0802, 0.6777], ["Al", 0.9256, 0.5669, 0.6163], ["O", 0.1064, 0.967, 0.3018], ["O", 0.1988, 0.1208, 0.4951], ["Al", 0.2755, 0.8112, 0.1388], ["Al", 0.9865, 0.8915, 0.3586], ["O", 0.4666, 0.4078, 0.7965], ["Al", 0.7107, 0.4961, 0.1823], ["Al", 0.361, 0.024, 0.923], ["Al", 0.7587, 0.5297, 0.7887], ["O", 0.7692, 0.5412, 0.6342], ["Al", 0.1415, 0.4282, 0.7072], ["O", 0.7951, 0.7669, 0.4053], ["N", 0.0962, 0.9358, 0.7344], ["N", 0.9818, 0.4354, 0.6922], ["Al", 0.2254, 0.0412, 0.3663], ["O", 0.6129, 0.3753, 0.2238], ["N", 0.3793, 0.6359, 0.8638], ["O", 0.5795, 0.7448, 0.9841], ["O", 0.852, 0.0456, 0.0344], ["Al", 0.1485, 0.443, 0.0134], ["N", 0.138, 0.738, 0.5454], ["Al", 0.2297, 0.6499, 0.943], ["Al", 0.0855, 0.2681, 0.2142], ["Al", 0.4564, 0.3544, 0.2792], ["Al", 0.8192, 0.8217, 0.5648], ["Al", 0.4037, 0.4857, 0.1012], ["Al", 0.8591, 0.0762, 0.1873], ["Al", 0.9725, 0.147, 0.0041], ["O", 0.5044, 0.959, 0.5816], ["O", 0.4281, 0.2007, 0.6035], ["Be", 0.8362, 0.2607, 0.5249], ["Al", 0.4954, 0.9189, 0.434], ["O", 0.0048, 0.488, 0.0486], ["O", 0.1747, 0.7719, 0.026], ["O", 0.6329, 0.9725, 0.38], ["N", 0.6368, 0.222, 0.9824], ["Be", 0.5794, 0.8639, 0.911], ["Al", 0.0404, 0.8354, 0.6178], ["N", 0.2688, 0.5314, 0.6522], ["O", 0.8672, 0.9578, 0.2866], ["O", 0.3397, 0.1516, 0.9925], ["Be", 0.9471, 0.4719, 0.1774], ["Al", 0.7056, 0.4696, 0.515], ["Al", 0.9431, 0.396, 0.4055], ["Al", 0.112, 0.8868, 0.9215], ["O", 0.6236, 0.6274, 0.1933], ["O", 0.7945, 0.3685, 0.4514], ["N", 0.9135, 0.2726, 0.9148], ["O", 0.4322, 0.7946, 0.168], ["Al", 0.2112, 0.68, 0.668], ["O", 0.6177, 0.5895, 0.8034], ["O", 0.2069, 0.5454, 0.39], ["Al", 0.9645, 0.7028, 0.823], ["N", 0.3916, 0.3445, 0.4326], ["Al", 0.618, 0.0708, 0.9137], ["N", 0.3674, 0.9653, 0.3525], ["O", 0.7657, 0.9579, 0.6236], ["Al", 0.2888, 0.2352, 0.1009], ["Be", 0.3799, 0.805, 0.3112], ["O", 0.6271, 0.5721, 0.433], ["O", 0.9653, 0.2528, 0.4765], ["Al", 0.6238, 0.9092, 0.6743], ["N", 0.494, 0.7585, 0.3971], ["Al", 0.9285, 0.2915, 0.7502], ["O", 0.357, 0.0451, 0.7606], ["N", 0.1954, 0.4425, 0.8625], ["Al", 0.8508, 0.9439, 0.92], ["N", 0.2533, 0.7391, 0.2803], ["O", 0.5022, 0.9784, 0.9593], ["Al", 0.7707, 0.0876, 0.704], ["Be", 0.0144, 0.0501, 0.7447], ["O", 0.6692, 0.7783, 0.5939], ["N", 0.2323, 0.155, 0.2358], ["O", 0.6282, 0.2022, 0.462], ["O", 0.8438, 0.5559, 0.2445], ["N", 0.1896, 0.3333, 0.5767], ["O", 0.1567, 0.3063, 0.079], ["O", 0.8176, 0.2246, 0.6531], ["O", 0.6861, 0.8593, 0.1752], ["Al", 0.1319, 0.0422, 0.1542], ["Al", 0.331, 0.4894, 0.8012], ["O", 0.0822, 0.0239, 0.997], ["Al", 0.5211, 0.2888, 0.5182], ["Al", 0.0854, 0.2152, 0.5613], ["O", 0.3132, 0.799, 0.6868], ["Al", 0.2687, 0.4581, 0.5027], ["O", 0.7336, 0.1536, 0.2283], ["O", 0.9537, 0.9021, 0.5078], ["N", 0.0164, 0.3946, 0.2712], ["Al", 0.5405, 0.502, 0.6981], ["O", 0.5888, 0.4051, 0.5916], ["O", 0.8881, 0.0417, 0.8023], ["Al", 0.8891, 0.6518, 0.3531], ["N", 0.7289, 0.3903, 0.8487], ["Al", 0.383, 0.0574, 0.2181], ["O", 0.0125, 0.7394, 0.3295]]}, "structure_after_r2scan": {"lattice_angstrom": [[11.584, 0.178, -0.016], [0.178, 11.388, -0.041], [-0.016, -0.041, 11.513]], "sites_fractional": [["O", 0.5231, 0.4854, 0.0052], ["Be", 0.7695, 0.2781, 0.9274], ["O", 0.0395, 0.1754, 0.7018], ["O", 0.4863, 0.6338, 0.6282], ["Al", 0.6221, 0.1197, 0.3354], ["N", 0.6162, 0.0803, 0.751], ["Al", 0.737, 0.8778, 0.3097], ["N", 0.4202, 0.5188, 0.2589], ["Al", 0.1537, 0.7, 0.3986], ["O", 0.2654, 0.9119, 0.8908], ["N", 0.9202, 0.7276, 0.6661], ["Al", 0.5786, 0.7657, 0.1335], ["O", 0.7041, 0.9288, 0.9062], ["N", 0.5023, 0.1641, 0.2346], ["Al", 0.5258, 0.6172, 0.3155], ["Al", 0.6208, 0.2305, 0.1433], ["N", 0.9977, 0.1454, 0.1663], ["O", 0.8054, 0.4239, 0.0913], ["O", 0.389, 0.3372, 0.1339], ["Al", 0.5244, 0.6189, 0.9261], ["O", 0.5408, 0.8334, 0.7801], ["Al", 0.2727, 0.5831, 0.2499], ["N", 0.2554, 0.5519, 0.0817], ["Al", 0.5839, 0.3668, 0.9098], ["O", 0.9361, 0.5467, 0.4659], ["O", 0.2756, 0.9644, 0.1306], ["Al", 0.8834, 0.4412, 0.9595], ["Al", 0.5728, 0.6932, 0.5178], ["Al", 0.2531, 0.9348, 0.7393], ["O", 0.8722, 0.5885, 0.8715], ["O", 0.127, 0.688, 0.8133], ["Al", 0.3052, 0.2364, 0.5194], ["O", 0.9594, 0.831, 0.913], ["Al", 0.4358, 0.7343, 0.7427], ["Al", 0.4765, 0.081, 0.6788], ["Al", 0.9239, 0.5638, 0.6194], ["O", 0.1057, 0.9689, 0.3045], ["O", 0.2035, 0.1193, 0.4962], ["Al", 0.2756, 0.8092, 0.1378], ["Al", 0.9875, 0.8935, 0.36], ["O", 0.4701, 0.4065, 0.796], ["Al", 0.7115, 0.4934, 0.1893], ["Al", 0.3617, 0.0229, 0.9209], ["Al", 0.7548, 0.5344, 0.7913], ["O", 0.7696, 0.537, 0.6368], ["Al", 0.1444, 0.4294, 0.7091], ["O", 0.7968, 0.7674, 0.4067], ["N", 0.0953, 0.9347, 0.7358], ["N", 0.9855, 0.4336, 0.6961], ["Al", 0.2255, 0.0406, 0.3652], ["O", 0.6131, 0.3729, 0.221], ["N", 0.3785, 0.6381, 0.8619], ["O", 0.58, 0.7441, 0.9844], ["O", 0.8533, 0.0456, 0.0334], ["Al", 0.1465, 0.4464, 0.015], ["N", 0.1402, 0.7414, 0.5456], ["Al", 0.2296, 0.6481, 0.9409], ["Al", 0.0838, 0.2676, 0.2125], ["Al", 0.4554, 0.3497, 0.2781], ["Al", 0.8184, 0.8212, 0.5629], ["Al", 0.4023, 0.4847, 0.102], ["Al", 0.8602, 0.0751, 0.1863], ["Al", 0.9725, 0.145, 0.0048], ["O", 0.5048, 0.9594, 0.5815], ["O", 0.4284, 0.2029, 0.6037], ["Be", 0.845, 0.2617, 0.5271], ["Al", 0.497, 0.9195, 0.4334], ["O", 0.0024, 0.491, 0.0443], ["O", 0.1769, 0.7738, 0.023], ["O", 0.6328, 0.971, 0.3799], ["N", 0.6392, 0.2222, 0.9809], ["Be", 0.5824, 0.8627, 0.9105], ["Al", 0.0379, 0.8358, 0.6182], ["N", 0.2708, 0.5303, 0.6533], ["O", 0.8674, 0.9546, 0.2838], ["O", 0.3375, 0.1507, 0.9927], ["Be", 0.934, 0.4664, 0.1708], ["Al", 0.7051, 0.4663, 0.5171], ["Al", 0.9435, 0.3951, 0.4033], ["Al", 0.1136, 0.8864, 0.917], ["O", 0.6195, 0.6235, 0.1935], ["O", 0.7977, 0.3665, 0.4519], ["N", 0.9146, 0.2706, 0.9148], ["O", 0.4308, 0.79, 0.1668], ["Al", 0.2139, 0.6824, 0.6678], ["O", 0.6116, 0.5894, 0.8025], ["O", 0.2073, 0.5458, 0.3895], ["Al", 0.9653, 0.7029, 0.8216], ["N", 0.3898, 0.3443, 0.4321], ["Al", 0.6173, 0.0709, 0.912], ["N", 0.3691, 0.9664, 0.3511], ["O", 0.7623, 0.958, 0.6219], ["Al", 0.2863, 0.2363, 0.1008], ["Be", 0.379, 0.8068, 0.3122], ["O", 0.6262, 0.5686, 0.4328], ["O", 0.9712, 0.252, 0.4775], ["Al", 0.6244, 0.9084, 0.6741], ["N", 0.4936, 0.7586, 0.3967], ["Al", 0.933, 0.2899, 0.752], ["O", 0.3555, 0.047, 0.7598], ["N", 0.1986, 0.4488, 0.865], ["Al", 0.8509, 0.9446, 0.9174], ["N", 0.2534, 0.7418, 0.2816], ["O", 0.5039, 0.9795, 0.9578], ["Al", 0.7678, 0.0895, 0.7013], ["Be", 0.0116, 0.0496, 0.7449], ["O", 0.6705, 0.7755, 0.5934], ["N", 0.2305, 0.1562, 0.2358], ["O", 0.6261, 0.2038, 0.459], ["O", 0.8385, 0.558, 0.252], ["N", 0.1915, 0.3339, 0.5771], ["O", 0.1535, 0.3069, 0.0777], ["O", 0.8201, 0.2259, 0.6537], ["O", 0.683, 0.8565, 0.1759], ["Al", 0.1321, 0.0412, 0.1532], ["Al", 0.3328, 0.489, 0.8019], ["O", 0.083, 0.0238, 0.9958], ["Al", 0.5192, 0.2898, 0.5187], ["Al", 0.0904, 0.2157, 0.5641], ["O", 0.3135, 0.8014, 0.6851], ["Al", 0.2693, 0.4577, 0.503], ["O", 0.731, 0.1491, 0.227], ["O", 0.9511, 0.9047, 0.5085], ["N", 0.0117, 0.395, 0.2675], ["Al", 0.5365, 0.5031, 0.6966], ["O", 0.5891, 0.4041, 0.5925], ["O", 0.8853, 0.042, 0.7994], ["Al", 0.8935, 0.6505, 0.3564], ["N", 0.7322, 0.3983, 0.8633], ["Al", 0.3818, 0.0579, 0.218], ["O", 0.0133, 0.739, 0.3318]]}, "run_times": ["r²SCAN and HSE06 on the channel's crystal in our DFT code (4 atoms): 11 s on 16 vCPUs (Intel Xeon).", "melt, quench and vibrations of the glass with PET-MAD, 6 runs (131 atoms): 2,714 to 2,828 s each on 4 vCPUs (AMD EPYC).", "r²SCAN relaxation of the glass in our DFT code, 6 runs (131 atoms): 137 to 775 s each on 16 vCPUs (Intel Xeon).", "levels of the glass in our DFT code, once with HSE06 and twice with dielectric-dependent PBE0, 6 runs (131 atoms): 195 to 457 s each on 16 vCPUs (Intel Xeon).", "melt and quench of the insulator on the channel with PET-MAD, 10 runs (316 atoms): 913 to 2,798 s each on 16 vCPUs (AMD EPYC, Intel Xeon).", "r²SCAN relaxation of the stack in our DFT code, 10 runs (406 atoms): 286 to 985 s each on 16 vCPUs (Intel Xeon)."]}